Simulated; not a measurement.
{"formula": "BaSi2O5", "space_group": "Pnma", "property": "the electronic and static permittivities, Born charges and optical vibrations at Γ", "method": {"name": "the dielectric response, starting from the crystal as relaxed in revPBE+D3", "program": "our DFT code", "run_in": "revPBE+D3", "as_run": ["Our DFT code calculated the response to a field and the vibrations at Γ by perturbation theory in revPBE+D3, for the relaxed crystal."], "by_quantity": ["birefringence: revPBE+D3, of the electrons alone, at long wavelengths; in size", "refractive index: revPBE+D3, of the electrons alone, at long wavelengths"], "in_general": "Perturbation theory gives the electronic permittivity and, except in most magnets, the Born charges. Where it can't take the ground state's functional, another stands in. Harmonic vibrations give the ions' part. Against measurements, r²SCAN's electronic permittivity was typically 5% off (HSE06's 2%), at worst 31% high or 66% low, and the top frequency 3%. Across 120 crystals, r²SCAN's static permittivity was typically 4% off below 20, and 21% above. Our DFT code gives the electrons' response and force constants. A repeat uses VASP. Our own scripts take slopes where runs give only forces or Berry phases, impose symmetry and sum rules, find the modes, and apply Gonze and Lee's formulas."}, "notes": ["Our DFT code calculated the response to a field and the vibrations at Γ by perturbation theory in revPBE+D3, for the relaxed crystal."], "structure": {"cell": {"a": 13.603, "b": 7.717, "c": 4.605}, "sites": [["Ba", "4c", 0.0425, 0.25, 0.2063], ["Si", "8d", 0.1832, 0.5491, 0.6269], ["O", "4c", 0.3389, 0.25, 0.0174], ["O", "8d", 0.0861, 0.035, 0.7587], ["O", "8d", 0.2184, 0.0603, 0.3365]], "relaxed_in": "revPBE+D3", "starting_structure": "a measured one from the Crystallography Open Database"}, "values": {"electronic_permittivity": 2.76, "static_permittivity": 8.3, "refractive_index": 1.662, "birefringence": 0.033, "lowest_optical_vibration_at_Γ_in_cm⁻¹": 45, "highest_vibration_at_Γ_without_the_longitudinal_shift_in_cm⁻¹": 1130, "highest_vibration_at_Γ_with_the_longitudinal_shift_in_cm⁻¹": 1131}, "notes_on_the_results": {"notes": ["Electronic permittivity ε∞, with the ions held: 2.80 along a, 2.79 along b and 2.69 along c, with a mean of 2.76. Well below the gap and above the vibrations, the mean gives a refractive index of 1.662, and the birefringence is 0.033.", "Born charges in e, as means over directions: Ba +2.68, Si +3.09, O1 −1.78 (principal values −2.93, −1.32 and −1.10), O2 −1.76 (principal values −2.15, −1.68 and −1.44), O3 −1.78 (principal values −2.79, −1.54 and −1.01).", "Static permittivity, with the ions free and the cell held: 7.02 along a, 8.82 along b and 9.15 along c, with a mean of 8.33. Of the 5.57 that the ions add to the mean, 1.40 comes from the vibration at 87 cm⁻¹ (kinetic energy 51% Ba, 29% O and 20% Si), 1.25 from that at 107 cm⁻¹ (48% Ba, 32% O and 20% Si) and 0.71 from that at 128 cm⁻¹ (55% O, 34% Ba and 11% Si). The polar vibrations' mean frequency, weighted by what each adds and taken over inverse squares, is 122 cm⁻¹.", "Optical vibrations at Γ, without the longitudinal shift, run from 45 to 1130 cm⁻¹, and number 93. The lowest one's kinetic energy is 71% O and 26% Si, and the highest one's 61% O and 39% Si. With the field that a long polar wave brings, the highest frequency in any direction is 1131 cm⁻¹."]}, "run_times": {"this_calculation": ["Our DFT code, revPBE+D3 DFPT Γ-point phonons, permittivity and Born charges with their ground state (32 atoms, 24 k-points, further k-points of its own for the field's response): 49 s on 16 vCPUs (AMD EPYC)."]}}